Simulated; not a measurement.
{"formula": "ZrIrSb", "space_group": "F-43m", "property": "Bader charges", "method": {"name": "r²SCAN, with Bader's analysis of the density", "program": "our DFT code", "known_error": "In our tests on over 100 crystals, our DFT code's and VASP's mean charges of an element differed by 0.01 e in the median, and by about 0.3 e at most, in perchlorates, where our DFT code's match a calculation with all the electrons."}, "notes": ["A Bader charge is not an oxidation state: in a salt it's usually smaller, and in an alloy it also counts how the atoms share the space.", "Our own script averages the atoms' charges, and gives any maximum of the density on a bond between two like atoms of a non-metal or metalloid to those atoms.", "The values leave out spin–orbit coupling.", "The remaining notes are on the crystal's structure and ground state.", "The gap in r²SCAN is typically 20 to 30% too narrow, by our tests.", "With spin–orbit coupling a gap in r²SCAN is usually too narrow, so it needn't be nearer the real one than the gap without."], "values": {"mean_charges_e": {"Zr": 1.72, "Ir": -1.69, "Sb": -0.03}, "mean_basin_volumes_Å3": {"Zr": 14.3, "Ir": 25.0, "Sb": 24.1}}, "structure": {"cell": {"a": 6.33}, "sites": [["Zr", "4a", 0, 0, 0], ["Ir", "4c", 0.25, 0.25, 0.25], ["Sb", "4b", 0.5, 0.5, 0.5]], "relaxed_in": "r²SCAN", "starting_structure": "a calculated one, made by putting other elements into a structure from the Materials Project or the Crystallography Open Database and relaxing it with the learned potential PET-OMat"}, "ground_state": {"method": "r²SCAN", "program": "our DFT code", "energy_above_hull_meV_per_atom": 0, "magnetic_order": "none"}, "run_times": {"this_property": ["Our DFT code, r²SCAN single point with Bader charges (3 atoms, 9×9×9 k-mesh): 5 s on 4 vCPUs (AMD EPYC)."]}}